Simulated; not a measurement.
{"formula": "NaDyTe2", "space_group": "R-3m", "property": "effective masses", "method": {"name": "r²SCAN+rVV10 without spin–orbit coupling or phonons, as the bare bands' conductivity masses, averaged over each edge's carriers at 300 K", "program": "Our DFT code and BoltzTraP2 26.3.1", "known_error": "We have no test with 4f electrons in the core, and in our tests against HSE06 with spin–orbit coupling, r²SCAN's mean masses were 8% off for the electrons of 12 semiconductors and 13% off for the holes of nine, which were mostly too light."}, "notes": ["A carrier's mass is the harmonic mean over directions.", "The distance to the next band is the least at one k-point, among the states within 0.1 eV of the edge.", "Spin–orbit coupling on its heavy atoms can change the masses markedly.", "Real 4f levels, which are left out, can lie within the gap, and then take the place of a band edge.", "Spin–orbit coupling splits a degenerate valence top, and can make the holes' density-of-states mass lighter.", "Coordinates of k are in the reciprocal axes of the conventional cell.", "The remaining notes are on the crystal's structure and ground state.", "Dy is calculated as trivalent, with its 4f electrons held in the core, so their moment and levels are left out. Its PAW file is pslibrary's, regenerated with an added f projector that was set by agreement with VASP.", "The gap in r²SCAN+rVV10 is typically 20 to 30% too narrow, by our tests.", "With spin–orbit coupling a gap in r²SCAN+rVV10 is usually too narrow, so it needn't be nearer the real one than the gap without.", "The ground state's values with spin–orbit coupling are our DFT code's without it, plus the changes that VASP finds in r²SCAN, since our DFT code can't add it with our PAW files that hold 4f electrons in the core."], "caution": "The crystal's structure or ground state is in some doubt; see the notes after the results.", "values": {"electron_mass_mₑ": 0.45, "electron_masses_by_direction_mₑ": {"in the ab plane": 0.39, "along c": 0.62}, "electron_density_of_states_mass_mₑ": 1.2, "effective_density_of_conduction_states_at_300_K_per_cm3": 3.5e+19, "conduction_bottom_at": "zone-boundary point k = (0, 0.5, 1)", "distance_to_the_next_conduction_band_eV": 2.06, "hole_mass_mₑ": 0.51, "hole_masses_by_direction_mₑ": {"in the ab plane": 0.37, "along c": 2.4}, "hole_density_of_states_mass_mₑ": 1.0, "effective_density_of_valence_states_at_300_K_per_cm3": 2.7e+19, "valence_top_at": "Γ", "distance_to_the_next_valence_band_eV": 0.0}, "structure": {"cell": {"a": 4.385, "c": 22.276}, "sites": [["Na", "3a", 0, 0, 0], ["Dy", "3b", 0, 0, 0.5], ["Te", "6c", 0, 0, 0.2451]], "relaxed_in": "r²SCAN+rVV10", "starting_structure": "a calculated one, made by putting other elements into a structure from the Materials Project or the Crystallography Open Database and relaxing it with the learned potential PET-OMat"}, "ground_state": {"method": "r²SCAN+rVV10", "program": "our DFT code", "energy_above_hull_meV_per_atom": 0, "magnetic_order_without_4f_moments": "none"}, "notes_on_the_results": {"notes": ["Two bands meet at the valence top, to within 5 meV.", "The remaining notes are on the crystal's structure and ground state.", "The ground state's band edges weren't searched for again with spin–orbit coupling, so its gap with that may be too wide."]}, "run_times": {"this_property": ["Our DFT code, r²SCAN+rVV10 single point with band energies, 6 runs (4 atoms, 81 k-points): from 12 s (bands at 58 k-points) to 34 s (bands at 320 k-points) on 4 vCPUs (Intel Xeon), summing to 2.6 min.", "BoltzTraP2, band interpolation and Boltzmann transport (4 atoms, 4 bands, 752 irreducible k-points): 31 s on 4 vCPUs (Intel Xeon).", "Together these used 12 vCPU-minutes."]}}